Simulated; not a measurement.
{"material": "amorphous Ti₀.₇Al₀.₃O₁.₈₅ on GaN", "family": "amorphous insulators on GaN and silicon carbide", "design": {"channel": "GaN", "host": "Ti", "guest": "Al", "share": 0.3, "nitrogen": 0}, "what": "one cell of amorphous Ti₀.₇Al₀.₃O₁.₈₅", "formula": "Al12Ti28O74", "method": "Quenched from the melt with the learned potential PET-MAD, which also gave the vibrations, and relaxed with its cell in r²SCAN (our DFT code). The gap with vibrations is from one snapshot, so its difference from the gap at rest is noisy. A gap is at Γ. It passes over one filled level for every 20 anions, and up to as many empty ones that are spread over fewer than ten atoms. The number of empty levels that are passed over is 0 in r²SCAN, 0 in HSE06, and in dielectric-dependent PBE0 0 at rest and 1 in the snapshot. So those four gaps may not all end on the same level. With no empty level passed over in each, and the same filled ones, the gaps would be 3.36, 4.55, 5.43 and 5.03 eV. Our DFT code is version 0.2.0, and VASP is version 6.6.1, in our patched build r10. PET-MAD gives forces in two ways, as the gradient of its energy and by a quicker direct prediction, which needn't agree with it. This cell was quenched with the gradient, and the glasses in the method's own check against measurements with the direct forces. The optical permittivity is from r²SCAN in VASP.", "check_against_measurements": {"summary": "Barriers for holes were compared with 18 photoemission values from three groups, mostly of simple oxides on GaN. A change of insulator within one group's values was 0.63 eV off, against 1.03 eV for predicting no change, but among the metal oxides alone it was hardly better than predicting no change. Barriers for electrons failed the same check (1.6 eV off, no better than no change), and oxynitrides, the interface's own dipole and the other properties are unchecked.", "properties": {"barrier for holes": {"bar": "missed, with an error in a change of 0.63 eV, where 0.5 was allowed and predicting no change gives 1.03", "least_change_taken_as_resolved": "0.65 eV"}}, "failed": {"barrier for electrons": "an error in a change of 1.63 eV, against a bar of 0.50 and 1.60 for predicting no change"}}, "known_limit": "Against 12 measured cases on GaN and SiC, ten of this method's conduction edges were within about 0.8 eV, as often high as low. MgO's was about 3 eV too low, and that of an oxide of Al and Ti 1.5 eV too high. So a change in the barrier for electrons between insulators was no better than predicting none.", "caveats": ["By our own rule, a cell is partly crystallised if its cations' strongest Bragg peak is over half a perfect crystal's. Glassy ones have 0.15 to 0.4 of it, and some lie between.", "The hybrid's gaps of these glasses can miss those of real films by about 2 eV either way. Silica's is 9.9 eV against a measured 8.9 (Afanas'ev and Stesmans, 2000), and MgO's barriers on GaN are 2.3 eV for holes and 0.1 for electrons, against a measured 1.2 and 2.8 (Supardan and colleagues, 2019)."], "quench_ps": 14.1, "partly_crystallised": false, "density_g_cm3": 3.069, "optical_permittivity_zz": 3.829, "gap_ev": {"r2scan": 3.356, "hse06": 4.547, "dielectric_dependent_pbe0": 5.429, "dielectric_dependent_pbe0_with_vibrations": 5.105}, "cations": {"Al": {"anions_around": 4.5, "median_bond_angstrom": 1.804}, "Ti": {"anions_around": 5.071, "median_bond_angstrom": 1.904}}, "largest_force_left_ev_angstrom": 0.053, "structure_from_learned_potential": {"lattice_angstrom": [[11.622, 0.0, 0.0], [0.0, 11.622, 0.0], [0.0, 0.0, 11.622]], "sites_fractional": [["Al", 0.8722, 0.2439, 0.3156], ["O", 0.6714, 0.3761, 0.5556], ["O", 0.4282, 0.385, 0.5897], ["O", 0.7788, 0.8535, 0.7369], ["O", 0.9182, 0.9531, 0.5199], ["O", 0.122, 0.9267, 0.6237], ["Al", 0.8288, 0.9899, 0.8137], ["Al", 0.4774, 0.1538, 0.0182], ["O", 0.8132, 0.8116, 0.0888], ["Ti", 0.3312, 0.5515, 0.8503], ["O", 0.3244, 0.1351, 0.0118], ["O", 0.4413, 0.921, 0.6565], ["Ti", 0.0396, 0.1331, 0.1234], ["Ti", 0.6978, 0.7271, 0.7899], ["O", 0.8098, 0.6411, 0.9005], ["O", 0.5014, 0.1813, 0.1748], ["O", 0.2442, 0.0199, 0.8079], ["Ti", 0.9991, 0.033, 0.6515], ["O", 0.8702, 0.0928, 0.3191], ["O", 0.8776, 0.2872, 0.4603], ["Ti", 0.2687, 0.2961, 0.0232], ["Al", 0.2249, 0.664, 0.1023], ["O", 0.827, 0.5341, 0.4693], ["O", 0.839, 0.5295, 0.1284], ["Al", 0.2127, 0.1777, 0.479], ["Ti", 0.6093, 0.9069, 0.0124], ["O", 0.6251, 0.4051, 0.094], ["O", 0.0208, 0.6452, 0.039], ["O", 0.8174, 0.0656, 0.6722], ["O", 0.9773, 0.4663, 0.6066], ["O", 0.2813, 0.7996, 0.5909], ["O", 0.7462, 0.3194, 0.2591], ["O", 0.7326, 0.9787, 0.9278], ["O", 0.3699, 0.6287, 0.1546], ["Ti", 0.0899, 0.5044, 0.96], ["Ti", 0.0964, 0.5458, 0.6865], ["O", 0.534, 0.822, 0.1332], ["O", 0.2232, 0.4111, 0.923], ["O", 0.9973, 0.6835, 0.5034], ["Ti", 0.3357, 0.4902, 0.2337], ["Ti", 0.8247, 0.9534, 0.1662], ["O", 0.7629, 0.5795, 0.6917], ["Ti", 0.5418, 0.2912, 0.5424], ["O", 0.1705, 0.5636, 0.2023], ["O", 0.2498, 0.4966, 0.7173], ["O", 0.8209, 0.2744, 0.0477], ["Ti", 0.8656, 0.6682, 0.0472], ["Al", 0.7745, 0.393, 0.1247], ["O", 0.4289, 0.3046, 0.9842], ["O", 0.69, 0.0194, 0.1325], ["Al", 0.0068, 0.5344, 0.4724], ["Ti", 0.1289, 0.7815, 0.5624], ["Ti", 0.8272, 0.3931, 0.5532], ["Ti", 0.8238, 0.4894, 0.802], ["O", 0.1564, 0.553, 0.5303], ["Ti", 0.4047, 0.797, 0.2094], ["O", 0.7854, 0.7666, 0.489], ["O", 0.0775, 0.8511, 0.4053], ["Ti", 0.0146, 0.529, 0.2061], ["Ti", 0.5732, 0.3078, 0.2465], ["Al", 0.2013, 0.9449, 0.1725], ["O", 0.1399, 0.9864, 0.0437], ["Ti", 0.2792, 0.9682, 0.667], ["O", 0.2888, 0.0905, 0.5788], ["O", 0.2876, 0.1661, 0.3472], ["O", 0.8437, 0.1461, 0.8671], ["O", 0.6113, 0.7832, 0.8984], ["O", 0.8307, 0.3457, 0.7161], ["O", 0.0945, 0.0283, 0.246], ["O", 0.5037, 0.0058, 0.9827], ["O", 0.2747, 0.3616, 0.1614], ["O", 0.4076, 0.6235, 0.5721], ["O", 0.0761, 0.1083, 0.471], ["O", 0.9976, 0.4991, 0.8307], ["O", 0.0933, 0.6961, 0.7005], ["O", 0.034, 0.4262, 0.0741], ["Ti", 0.4113, 0.0948, 0.3001], ["O", 0.9544, 0.671, 0.2634], ["O", 0.4798, 0.4294, 0.246], ["Ti", 0.4314, 0.7464, 0.6614], ["Ti", 0.2923, 0.4525, 0.546], ["O", 0.0128, 0.1814, 0.689], ["O", 0.5337, 0.2519, 0.3856], ["O", 0.127, 0.2003, 0.0016], ["O", 0.6482, 0.9595, 0.5342], ["O", 0.3425, 0.5165, 0.3919], ["O", 0.4652, 0.022, 0.4179], ["O", 0.2248, 0.6176, 0.9583], ["O", 0.2349, 0.7998, 0.1569], ["O", 0.4676, 0.4956, 0.8906], ["O", 0.5993, 0.6002, 0.4369], ["O", 0.4279, 0.7488, 0.3507], ["Al", 0.8714, 0.2034, 0.7326], ["Ti", 0.9939, 0.0134, 0.3801], ["O", 0.3787, 0.6926, 0.7943], ["O", 0.6006, 0.7204, 0.6596], ["O", 0.5389, 0.158, 0.6151], ["O", 0.9909, 0.2439, 0.2159], ["Ti", 0.759, 0.1433, 0.9988], ["O", 0.218, 0.3258, 0.5134], ["Ti", 0.5696, 0.3819, 0.9518], ["Al", 0.2067, 0.0702, 0.9427], ["Ti", 0.7768, 0.9093, 0.5797], ["Al", 0.4513, 0.6228, 0.4287], ["O", 0.0106, 0.46, 0.3404], ["O", 0.6151, 0.2102, 0.9597], ["O", 0.9758, 0.966, 0.7879], ["O", 0.9068, 0.0573, 0.0785], ["Al", 0.5126, 0.0198, 0.5611], ["O", 0.878, 0.8894, 0.3003], ["O", 0.7045, 0.4338, 0.8802], ["Ti", 0.9394, 0.7679, 0.3811], ["Ti", 0.7135, 0.6311, 0.5298], ["O", 0.3472, 0.9654, 0.2204]]}, "structure_after_r2scan": {"lattice_angstrom": [[11.629, -0.272, 0.331], [-0.272, 11.212, -0.344], [0.331, -0.344, 11.844]], "sites_fractional": [["Al", 0.84, 0.2437, 0.3197], ["O", 0.6714, 0.4378, 0.5739], ["O", 0.4206, 0.4213, 0.5793], ["O", 0.7552, 0.8603, 0.7046], ["O", 0.9175, 0.9637, 0.4719], ["O", 0.139, 0.9513, 0.5743], ["Al", 0.8431, 0.9714, 0.7845], ["Al", 0.494, 0.1343, 0.0152], ["O", 0.8476, 0.7774, 0.086], ["Ti", 0.3378, 0.5609, 0.8553], ["O", 0.3356, 0.111, 0.0134], ["O", 0.4248, 0.9467, 0.6349], ["Ti", 0.0131, 0.1868, 0.1007], ["Ti", 0.6987, 0.722, 0.7726], ["O", 0.8371, 0.5033, 0.0027], ["O", 0.4963, 0.174, 0.1741], ["O", 0.2346, 0.0335, 0.8081], ["Ti", 0.0098, 0.0456, 0.5903], ["O", 0.8638, 0.0898, 0.294], ["O", 0.8384, 0.2847, 0.4648], ["Ti", 0.2869, 0.2726, 0.0069], ["Al", 0.1988, 0.6434, 0.1168], ["O", 0.8418, 0.549, 0.4907], ["O", 0.8773, 0.4836, 0.1983], ["Al", 0.2166, 0.2115, 0.4848], ["Ti", 0.6057, 0.8838, 0.0007], ["O", 0.6429, 0.4027, 0.0926], ["O", 0.0486, 0.6118, 0.0625], ["O", 0.8358, 0.0651, 0.6532], ["O", 0.9738, 0.4815, 0.6185], ["O", 0.2383, 0.8173, 0.6789], ["O", 0.7361, 0.3008, 0.2402], ["O", 0.7597, 0.9452, 0.9121], ["O", 0.3565, 0.6249, 0.1577], ["Ti", 0.1064, 0.4647, 0.9637], ["Ti", 0.0887, 0.5461, 0.7103], ["O", 0.5073, 0.8254, 0.1167], ["O", 0.2387, 0.3864, 0.9105], ["O", 0.0029, 0.7393, 0.507], ["Ti", 0.3321, 0.4872, 0.2318], ["Ti", 0.8301, 0.9275, 0.1598], ["O", 0.8081, 0.6092, 0.7879], ["Ti", 0.5426, 0.3343, 0.5375], ["O", 0.1697, 0.5221, 0.2072], ["O", 0.2475, 0.5167, 0.7251], ["O", 0.8641, 0.25, 0.0528], ["Ti", 0.9034, 0.6337, 0.117], ["Al", 0.793, 0.3809, 0.1096], ["O", 0.4561, 0.2781, 0.9604], ["O", 0.7002, 0.9837, 0.1126], ["Al", 0.0046, 0.5767, 0.4993], ["Ti", 0.0763, 0.8006, 0.6391], ["Ti", 0.8274, 0.4026, 0.5698], ["Ti", 0.8295, 0.4713, 0.8477], ["O", 0.1496, 0.5991, 0.5635], ["Ti", 0.3817, 0.8, 0.2091], ["O", 0.7767, 0.7667, 0.4863], ["O", 0.0415, 0.9041, 0.2892], ["Ti", 0.0245, 0.4453, 0.2404], ["Ti", 0.5723, 0.3152, 0.2348], ["Al", 0.166, 0.9302, 0.1777], ["O", 0.156, 0.9235, 0.0328], ["Ti", 0.2691, 0.006, 0.6631], ["O", 0.2847, 0.1387, 0.5879], ["O", 0.2943, 0.1992, 0.3545], ["O", 0.872, 0.1221, 0.8541], ["O", 0.6131, 0.7496, 0.8973], ["O", 0.8356, 0.3386, 0.7196], ["O", 0.1012, 0.0927, 0.205], ["O", 0.5156, 0.9862, 0.9544], ["O", 0.2922, 0.3433, 0.1404], ["O", 0.3947, 0.6699, 0.5605], ["O", 0.0804, 0.1337, 0.4583], ["O", 0.0133, 0.4641, 0.8419], ["O", 0.0485, 0.6943, 0.7519], ["O", 0.0566, 0.3674, 0.0698], ["Ti", 0.3946, 0.0993, 0.2928], ["O", 0.9467, 0.682, 0.2662], ["O", 0.4774, 0.4371, 0.2303], ["Ti", 0.3853, 0.78, 0.6735], ["Ti", 0.2852, 0.4924, 0.548], ["O", 0.0292, 0.1798, 0.6755], ["O", 0.5483, 0.2953, 0.385], ["O", 0.1356, 0.1719, 0.994], ["O", 0.642, 0.9752, 0.5244], ["O", 0.3359, 0.5329, 0.3902], ["O", 0.461, 0.042, 0.4053], ["O", 0.2318, 0.6021, 0.9685], ["O", 0.2135, 0.7806, 0.1865], ["O", 0.4646, 0.5127, 0.9186], ["O", 0.5884, 0.6012, 0.4153], ["O", 0.4262, 0.7708, 0.3433], ["Al", 0.8891, 0.1994, 0.7314], ["Ti", 0.0095, 0.0621, 0.3327], ["O", 0.3929, 0.7034, 0.8028], ["O", 0.6207, 0.6676, 0.6517], ["O", 0.5381, 0.1929, 0.5966], ["O", 0.9803, 0.2806, 0.2524], ["Ti", 0.7811, 0.1038, 0.9939], ["O", 0.2006, 0.3631, 0.5216], ["Ti", 0.563, 0.4045, 0.9619], ["Al", 0.2123, 0.035, 0.9555], ["Ti", 0.7711, 0.9226, 0.555], ["Al", 0.4468, 0.6475, 0.4183], ["O", 0.0323, 0.4788, 0.3836], ["O", 0.6489, 0.173, 0.9889], ["O", 0.9766, 0.916, 0.71], ["O", 0.922, 0.0429, 0.0749], ["Al", 0.5105, 0.0458, 0.5415], ["O", 0.8048, 0.8623, 0.2966], ["O", 0.6803, 0.4099, 0.8601], ["Ti", 0.9187, 0.8015, 0.3695], ["Ti", 0.6951, 0.6172, 0.5152], ["O", 0.3147, 0.9674, 0.2282]]}, "run_times": ["r²SCAN and HSE06 on the channel's crystal in our DFT code (4 atoms): 11 s on 16 vCPUs (Intel Xeon).", "melt and quench of the insulator on the channel with PET-MAD, 10 runs (291 atoms): 1,076 to 4,175 s each on 16 vCPUs (AMD EPYC, Intel Xeon).", "r²SCAN relaxation of the stack in our DFT code, 10 runs (381 atoms): 341 to 623 s each on 16 vCPUs (AMD EPYC, Intel Xeon).", "melt, quench and vibrations of the glass with PET-MAD, on its energy's gradient, 6 runs (114 atoms): 4,438 to 4,756 s each on 4 vCPUs (AMD EPYC).", "r²SCAN relaxation of the glass in our DFT code, 6 runs (114 atoms): 216 to 550 s each on 16 vCPUs (AMD EPYC, Intel Xeon).", "levels of the glass in our DFT code, once with HSE06 and twice with dielectric-dependent PBE0, 6 runs (114 atoms): 362 to 529 s each on 16 vCPUs (AMD EPYC, Intel Xeon)."]}